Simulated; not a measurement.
{"formula": "Sn5AsTe4", "space_group": "I4/mmm", "property": "relaxed structure and formation energy", "method": {"name": "r²SCAN+rVV10", "program": "our DFT code"}, "notes": ["A learned potential took the relaxation's first steps, and DFT finished it. No distortion of lower symmetry was looked for, except any that an order of spins or orbitals brings, so the crystal may be unstable against one.", "The values with spin–orbit coupling rest on a further run, with no atom moved. All the others leave it out. In our tests on six compounds, our DFT code and VASP differed by 0.01 eV per atom on average in the coupling's effect on the formation energy.", "The hull is built from a list of measured and predicted phases of these elements, in the same method. Most of those were relaxed by a learned potential and then loosely by DFT, which in a few left the potential's cell as it was.", "The states at the Fermi level are averaged over about 0.1 eV.", "A label such as Sn1 counts that element's sites, in the structure's order.", "The formation energy is relative to grey Sn, grey As and trigonal Te.", "Our list of phases has no other structure of this formula, so none was compared."], "structure": {"cell": {"a": 4.38, "c": 31.204}, "sites": [["Sn", "2a", 0, 0, 0], ["Sn", "4e", 0, 0, 0.2017], ["Sn", "4e", 0, 0, 0.4098], ["As", "2b", 0, 0, 0.5], ["Te", "4e", 0, 0, 0.1], ["Te", "4e", 0, 0, 0.3015]], "relaxed_in": "r²SCAN+rVV10", "before_relaxation": {"source": "a calculated one from the Alexandria database", "space_group": "I4/mmm", "cell": {"a": 4.42, "c": 31.727}, "sites": [["Sn", "2a", 0, 0, 0], ["Sn", "4e", 0, 0, 0.2021], ["Sn", "4e", 0, 0, 0.4106], ["As", "2b", 0, 0, 0.5], ["Te", "4e", 0, 0, 0.1001], ["Te", "4e", 0, 0, 0.3014]]}}, "values": {"formation_energy_eV_per_atom": -0.201, "energy_above_hull_meV_per_atom": 45, "cohesive_energy_eV_per_atom": 3.24, "band_gap_eV": 0.0, "states_at_fermi_level_per_eV_per_atom": 0.37, "unenhanced_sommerfeld_coefficient_mJ_per_K2_per_mol_of_atoms": 0.88, "density_g_per_cm3": 6.54, "volume_Å3_per_atom": 29.94, "magnetic_order": "none", "formation_energy_with_spin_orbit_eV_per_atom": -0.19, "band_gap_with_spin_orbit_eV": 0.0, "states_at_fermi_level_with_spin_orbit_per_eV_per_atom": 0.38, "dimensions_of_bonding": 3, "is_polar": false, "nearest_neighbours_Å": {"Sn–As": 2.82, "Sn–Te": 3.1}, "neighbours": {"Sn1": "4 As at 3.10 Å and 2 Te at 3.12 Å [SnAs₄Te₂ octahedron]", "Sn2": "6 Te (4 at 3.10, 1 at 3.11 and 1 at 3.17 Å) [SnTe₆ octahedron]", "Sn3": "1 As at 2.82 Å and 5 Te (4 at 3.11 and 1 at 3.38 Å) [SnAsTe₅ octahedron, angles 84 to 96°]", "As": "6 Sn (2 at 2.82 and 4 at 3.10 Å)", "Te1": "6 Sn (4 at 3.11, 1 at 3.12 and 1 at 3.17 Å)", "Te2": "6 Sn (4 at 3.10, 1 at 3.11 and 1 at 3.38 Å)"}, "lowest_mixture_of_other_formulas": [{"formula": "SnTe", "space_group": "Fm-3m", "share_of_atoms": 0.8, "formation_energy_eV_per_atom": -0.283, "structure_is_from": "the Materials Project"}, {"formula": "SnAs", "space_group": "I4mm", "share_of_atoms": 0.2, "formation_energy_eV_per_atom": -0.094, "structure_is_by_analogy": true}], "energy_above_that_mixture_meV_per_atom": 45}, "notes_on_the_results": {"notes": ["Through its 4 As and 2 Te, Sn1 shares edges with 12 Sn, and corners with 6 Sn (Sn–As/Te–Sn 180°). Through its 6 Te, Sn2 shares edges with 12 Sn, and corners with 6 Sn (Sn–Te–Sn 176 to 180°). Through its 1 As and 5 Te, Sn3 shares edges with 12 Sn, and corners with 6 Sn (Sn–As/Te–Sn 169 to 180°).", "No lower state came from starting with parallel or opposed spins."], "on_the_method": {"known_error": "On compounds with a large volume per atom in our tests, it missed measured formation enthalpies by 0.06 eV per atom and volumes by 1.7% on average. Its competing phases and elements may have used any of our builds. Put on one zero, their energies agreed within 0.13 meV per atom in nine of ten, but about one magnetic run in fifty ended in another state."}}, "run_times": {"relaxation_and_ground_state": ["The learned potential PET-MAD, first guess at the structure, which DFT may not use (10 atoms): 14 s on 4 vCPUs (AMD EPYC).", "Our DFT code, r²SCAN+rVV10 single point, 6 runs (10 atoms): from 10 s (128 k-points, light settings) to 20 s (288 k-points) on 4 vCPUs (AMD EPYC), summing to 93 s.", "Our DFT code, r²SCAN+rVV10 single point, 3 runs (20 atoms, spin-polarised, light settings): from 7 s (64 k-points) to 17 s (100 k-points) on 16 vCPUs (AMD EPYC), summing to 35 s.", "Our DFT code, r²SCAN+rVV10 relaxation, 2 runs (10 atoms): 12 s (144 k-points, 6 steps) and 14 s (288 k-points, 4 steps) on 16 vCPUs (AMD EPYC).", "Our DFT code, r²SCAN+rVV10 single point with band energies (10 atoms, 243 k-points, bands at 91 k-points): 12 s on 16 vCPUs (AMD EPYC).", "Our DFT code, r²SCAN+rVV10 single point with density of states (10 atoms, 81 k-points, 648-point k-mesh for the density of states): 8 s on 16 vCPUs (AMD EPYC).", "Our DFT code, r²SCAN+rVV10+SOC single point with density of states (10 atoms, 81 k-points, 648-point k-mesh for the density of states): 30 s on 16 vCPUs (AMD EPYC).", "Together these used 37 vCPU-minutes."]}}